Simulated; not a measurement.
{"formula": "Sr4RhTaO8", "space_group": "Cmmm", "property": "point defect", "of": {"defect": "interstitial H"}, "method": {"name": "r²SCAN supercell at one k-point, searched from several starting structures in PBEsol, corrected for its size, and set against HSE06's band edges", "program": "VASP 6.6.1, with our DFT code for the band edges and the permittivity, and pydefect 0.10.1 for the correction"}, "notes": ["Charges from +1 to −1 were calculated, in a supercell of 84 atoms whose images lie 11.1 Å apart. There, at one mean-value k-point, away from Γ, VASP relaxed twelve defect structures with PBEsol, and then, with r²SCAN, the best at each charge that the defect held. A relaxation stops, often at its first step in the second functional, once it is predicted to gain under 4 meV more in the first or 8 meV in the second, and that gain is counted. One that runs out of steps may have up to 50 meV left. The size correction (after Kumagai and Oba) uses a static permittivity of 13 to 21 by axis.", "Only its likeliest places were calculated, so a lower one may have been missed. Only the nearest neighbours are listed, so longer bonds may be left out. In such a compound of Rh and Ta, HSE06's gap may be too wide as well as too narrow, and the levels' depths err with it. The edges' error also passes into the formation energies of charged states, and of those with a shallow or localised carrier.", "The remaining notes are on the crystal's structure and ground state.", "In our tests on compounds of Rh, Ir, Pd, Pt or Au with oxygen or a halogen, the gap in r²SCAN was typically 30 to 50% narrower than HSE06's, which may itself be too wide."], "values": {"host_band_gap_eV": 3.5, "stable_charges": [1, -1], "further_charges_may_be_stable": true, "transition_levels": [{"charges": "+1/-1", "above_valence_band_eV": 2.43, "below_conduction_band_eV": 1.06}], "formation_energy_with_fermi_level_at_valence_band_top_eV": {"+1": -0.43, "0": 2.02, "-1": 4.43}, "formation_energy_with_fermi_level_in_mid_gap_eV": 1.32, "growth_for_these_energies": {"favours_the_defect": "most", "chemical_potentials_from_elements_at_0_K_eV": {"H": -0.86}, "in_equilibrium_with": ["elemental Rh", "solid Sr₆Ta₂O₁₁ (structure by analogy)", "solid Sr(OH)₂ from the Materials Project", "solid Sr₄Ta₂O₉ from Alexandria"]}, "capture_of_a_carrier": {"charge_before": -1, "captures": "hole", "zero_phonon_line_eV": 2.42, "relaxation_energy_eV": 1.15, "mean_phonon_energy_meV": 80, "huang_rhys_factor": null, "classical_barrier_to_nonradiative_capture_eV": 0.35, "emission_peak_if_radiative_eV": 1.27, "emission_width_at_300_K_eV": 0.75}}, "structure": {"cell": {"a": 5.574, "b": 12.697, "c": 5.568}, "sites": [["Sr", "4i", 0, 0.3524, 0], ["Sr", "4j", 0, 0.1453, 0.5], ["Rh", "2a", 0, 0, 0], ["Ta", "2c", 0.5, 0, 0.5], ["O", "4i", 0, 0.1642, 0], ["O", "4j", 0, 0.34, 0.5], ["O", "8o", 0.2529, 0, 0.2539]], "relaxed_in": "r²SCAN", "starting_structure": "a guess, made by putting other elements into another crystal's structure, and relaxing or resizing it with learned potentials"}, "ground_state": {"method": "r²SCAN", "program": "our DFT code", "energy_above_hull_meV_per_atom": 0, "magnetic_order": "none"}, "notes_on_the_results": {"notes": ["Aligned by the mean electrostatic potential, HSE06's valence-band top lies 0.96 eV below r²SCAN's, and its conduction-band bottom 0.68 eV above r²SCAN's, whose gap is 1.86 eV with the supercell's settings. These values leave out spin–orbit coupling, which hardly changes the ground state's gap. Unless it is said below, a deep level stays put while those edges move, so its depth changes by that edge's shift.", "The level (+1/−1) takes more than one electron at once, but there the charge 0 lies 0.02 eV higher, so near that a negative U isn't shown.", "At a charge of +1, it has 1 O at 0.97 Å. At a charge of −1, it has 1 O at 1.05 Å, and one O atom has moved 1.4 Å off its site.", "From H₂ gas at 1000 K and 1 bar, whatever else that would form, H⁺ costs −0.59 eV with the Fermi level at the valence-band top.", "At a charge of −1 the defect can capture a hole from the valence-band top, which frees 2.42 eV. The atoms then move, by 6.0 amu^½ Å in mass-weighted distance, and give 1.15 eV to phonons, so the emission peaks at 1.27 eV. Of that relaxation, 0.28 eV is the correction for the cell's size, mostly for the ions' polarisation beyond it. The motion and its forces are only those within the cell. By the forces that set off that motion, the phonons' mean energy is 80 meV, and so the Huang–Rhys factor is 14. That makes the band 0.71 eV wide at half its height in the cold, and 0.75 eV at 300 K. The two states' parabolas cross 0.35 eV up, which is the classical barrier to capture without light. Any error in HSE06's gap passes into these energies. This capture is at the level (0/−1), 2.42 eV above the valence-band top and 1.08 eV below the conduction-band bottom. That isn't among the levels above, since the state at a charge of 0 misses being stable by 0.02 eV where it comes nearest. In that state, with one unpaired electron and 64% of the atoms' spin on one Rh, it has 1 O at 1.00 Å, and one O atom has moved 0.7 Å away from it. Stiff modes rule the phonons' mean energy, and far softer ones the atoms' motion, so that Huang–Rhys factor can't be trusted. The hole is taken from its band's edge, though by this method it first traps itself in this crystal, by 0.44 eV, which would lower the zero-phonon line by as much. In our tests in GaN, this method's emission peaks were 0.15 to 0.9 eV too low.", "H is bonded at −1 as it is at +1, so it isn't a hydride there, and the two electrons are on the host.", "H₂ and O₂ are taken as no richer than at 1000 K and 1 bar, and all else is at 0 K. Steam and hydrogen's other gaseous compounds are counted only as solids at 0 K, so in a crystal that hydrogen reduces easily the true formation energy is higher. With the Fermi level less than 0.43 eV above the valence-band top its energy is below zero, so it would form until it had pushed the Fermi level back."], "on_the_method": {"known_error": "This sort of defect wasn't checked systematically, but donors' levels deeper than 0.1 eV were 0.4 eV from measured ones on average, and anion vacancies' 0.6 eV; formation energies were 0.5 eV off for Schottky and Frenkel pairs, nearly all in halides, and a like calculation of neutral oxygen vacancies was 0.8 eV off."}}, "run_times": {"this_property": ["Our DFT code, r²SCAN single point (14 atoms, 48 k-points): 13 s on 4 vCPUs (Intel Xeon).", "Our DFT code, HSE06 single point with band energies (14 atoms, 48 k-points, bands at 3 k-points): 2.2 min on 16 vCPUs (Intel Xeon).", "Our DFT code, r²SCAN single point with band energies (14 atoms, 162 k-points, bands at 4 k-points): 22 s on 4 vCPUs (Intel Xeon).", "Our DFT code, r²SCAN DFPT Γ-point phonons, permittivity and Born charges with their ground state (14 atoms, 96 k-points, further k-points of its own for the field's response): 52 s on 16 vCPUs (AMD EPYC).", "pydefect, finite-size charge corrections, 13 runs: 2 to 4 s each on 4 vCPUs (Intel Xeon), summing to 32 s.", "Its runs, timed or not, include those on the perfect crystal, and any on an element, but not those behind its hull of competing phases."]}}